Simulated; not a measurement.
{"formula": "Cu2FeGeSe4", "space_group": "I-42m", "property": "surface energy and band edges", "of": {"face": "(0 0 1)", "termination": "half a plane of Cu, with 2 Se at 1.34 Å beneath it as cut"}, "method": {"name": "r²SCAN on a slab, with HSE06 for the band edges that are marked so", "program": "dft", "known_error": "Magnets with a gap are untested, and on ten faces of other crystals ionisation energies were on average 0.8 eV too low in r²SCAN and 0.4 eV off in HSE06, and up to 1.7 and 1.1 too low."}, "notes": ["The slab was started in the crystal's magnetic order, and no other was tried at the face.", "The band edges are the crystal's own, and leave out the face's states in the gap.", "The moments are sizes, for each element's outermost atoms, however deep those lie. Each is within a sphere whose radius is about 0.4 of its atom's shortest bond, so a change in that bond at the face changes the value by that alone.", "The cut leaves half of one plane on each side, and a face that ends in a whole plane can have very different values.", "The cut breaks 12.7 Cu–Se (2.40 Å) bonds per nm², for the two new faces together.", "The slab's atoms weren't shaken in DFT, so any distortion that orders the orbitals at the face may have been missed. In our tests with a U on six faces whose ions have a choice of orbitals, shaking lowered two surface energies, by 12 and 23%.", "The slab is bare and stoichiometric. A learned potential (PET-OMat) chose its cut and starting positions, from which r²SCAN relaxed it, with its middle held. A reconstruction may have been missed.", "The remaining notes are on the crystal's structure and ground state.", "r²SCAN can choose the wrong magnetic order, or give one to a crystal that really has none."], "caution": "Some of these results are doubtful; see the notes after them.", "structure": {"cell": {"a": 5.611, "c": 11.005}, "sites": [["Cu", "4d", 0, 0.5, 0.25], ["Fe", "2a", 0, 0, 0], ["Ge", "2b", 0, 0, 0.5], ["Se", "8i", 0.2519, 0.2519, 0.128]], "relaxed_in": "r²SCAN", "starting_structure": "a calculated one from the Materials Project", "slab": {"atoms": 48, "thickness_A": 16.5, "surface_cell": {"a": 5.61, "b": 11.22, "gamma": 90.0}}}, "values": {"surface_energy_J_per_m2": 0.38, "ionisation_energy_eV": 4.93, "electron_affinity_eV": 4.39, "ionisation_energy_hse06_eV": 5.36, "electron_affinity_hse06_eV": 4.1, "gap_at_face_eV": 0.42, "empty_surface_states_below_conduction_bottom_eV": 0.11, "tensile_surface_stress_averaged_over_directions_N_per_m": 0.0, "outer_atoms_move_out_from_slab_middle_A": {"Cu": -1.23}, "moment_within_spheres_of_topmost_atoms_μB": {"Fe": 3.31}, "their_moment_within_spheres_in_the_crystal_μB": {"Fe": 3.28}}, "ground_state": {"method": "r²SCAN", "program": "dft", "energy_above_hull_meV_per_atom": 13, "magnetic_order": "antiferromagnetic"}, "notes_on_the_results": {"notes": ["Those differ slightly, which adds to the error of any difference between the runs, and can by itself fail a check.", "Relaxing moves Cu atoms by up to 1.2 Å, so the values are of a face that has rearranged, and may no longer end as it was cut.", "The remaining notes are on the crystal's structure and ground state.", "Without a U, the gap in r²SCAN of a compound with moments on an open d shell can be several times too narrow."]}, "run_times": {"this_property": ["The learned potential PET-OMat, first guess at the structure, which DFT may not use (16 atoms): 15 s on 4 vCPUs (Intel Xeon).", "The learned potential PET-OMat, screening and relaxations of candidate slabs, 5 runs: from 49 s (at most 96 atoms, 1 face) to 6.3 min (at most 96 atoms, 12 faces) on 16 vCPUs, summing to 12 min.", "r²SCAN relaxation in a fixed cell, 10 runs (spin-polarised, cell with vacuum): from 42 s (32 atoms, 8 k-points, 4 steps) to 13 min (80 atoms, 18 k-points, 5 steps) on 16 vCPUs (AMD EPYC), summing to 58 min.", "r²SCAN single point, 23 runs (spin-polarised): from 33 s (32 atoms, 6 k-points, cell with vacuum) to 12 min (48 atoms, 80 k-points, cell with vacuum) on 16 vCPUs (AMD EPYC), summing to 91 min.", "r²SCAN single point, 3 runs (spin-polarised, cell with vacuum): from 11 min (80 atoms, 40 k-points) to 16 min (96 atoms, 36 k-points) on 32 vCPUs, summing to 41 min.", "r²SCAN single point with band energies, 3 runs (spin-polarised): from 16 s (16 atoms, 64 k-points, bands at 1 k-point) to 21 min (96 atoms, 15 k-points, bands at 22 k-points, cell with vacuum) on 16 vCPUs (AMD EPYC), summing to 25 min.", "r²SCAN single point with band energies (16 atoms, 25 k-points, bands at 1 k-point, spin-polarised): 24 s on 4 vCPUs (AMD EPYC).", "r²SCAN single point with band energies (80 atoms, 40 k-points, bands at 17 k-points, spin-polarised, cell with vacuum): 14 min on 32 vCPUs (AMD EPYC).", "HSE06 single point with band energies (16 atoms, 25 k-points, bands at 7 k-points, spin-polarised): 3.1 min on 16 vCPUs (AMD EPYC).", "HSE06 single point (32 atoms, 6 k-points, spin-polarised, cell with vacuum): 92 min on 16 vCPUs (AMD EPYC).", "HSE06 single point (48 atoms, 6 k-points, spin-polarised, cell with vacuum): 11 h on 32 vCPUs (AMD EPYC).", "HSE06 single point, with its SCF unconverged (48 atoms, 6 k-points, spin-polarised, cell with vacuum): 11 min on 32 vCPUs (AMD EPYC).", "HSE06 single point (32 atoms, 12 k-points, spin-polarised, cell with vacuum): 6.8 min on 16 vCPUs (AMD EPYC).", "HSE06 single point (64 atoms, 6 k-points, spin-polarised, cell with vacuum): 10 min on 32 vCPUs (Intel Xeon).", "Together these used 469 vCPU-hours.", "These runs were for 5 cuts of its faces together."]}}